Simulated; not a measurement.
{"formula": "TeO2", "space_group": "P-1", "property": "infrared spectrum", "method": {"name": "r²SCAN+rVV10, from the harmonic vibrations at Γ and the Born charges, with the response to a field in r²SCAN", "program": "dft", "known_error": "In our tests of r²SCAN on 200 measured infrared and Raman lines of 41 crystals, half of the frequencies were within 1.6% and nine in ten within 7%, soft ones worst, but no intensity was compared with a measurement."}, "notes": ["By symmetry, the optical modes are 27Ag, seen in Raman spectra alone; and 24Au, seen in infrared spectra alone.", "Only a few kinds of bond are examined in naming a mode's motion, so it may also stretch others.", "The lines are at their harmonic, transverse frequencies. Stability away from Γ wasn't calculated. Intensities are areas, averaged over directions and for a mole of the formula as it's written. A relative one has the largest as 100, and is null where symmetry forbids the line. Only the main shares of the kinetic energy are given.", "The values leave out spin–orbit coupling.", "The remaining notes are on the crystal's structure and ground state.", "The gap in r²SCAN+rVV10 is typically 20 to 30% too narrow, by our tests."], "caution": "Some of these results are doubtful; see the notes after them.", "values": {"infrared_active_lines": 24, "strongest_line_cm-1": 239, "its_intensity_km_per_mol": 359, "total_intensity_km_per_mol": 3219, "highest_polar_longitudinal_frequency_cm-1": 756, "lines": [{"frequency_cm-1": 66, "symmetry": "Ag", "relative_intensity": null, "raman_active": true, "kinetic_energy": "Te 74%, O 26%"}, {"frequency_cm-1": 79, "symmetry": "Ag", "relative_intensity": null, "raman_active": true, "kinetic_energy": "Te 74%, O 26%"}, {"frequency_cm-1": 84, "symmetry": "Au", "relative_intensity": 5, "raman_active": false, "kinetic_energy": "Te 84%, O 16%"}, {"frequency_cm-1": 92, "symmetry": "Ag", "relative_intensity": null, "raman_active": true, "kinetic_energy": "Te 80%, O 20%"}, {"frequency_cm-1": 95, "symmetry": "Au", "relative_intensity": 0, "raman_active": false, "kinetic_energy": "Te 88%"}, {"frequency_cm-1": 110, "symmetry": "Ag", "relative_intensity": null, "raman_active": true, "kinetic_energy": "Te 55%, O 45%"}, {"frequency_cm-1": 116, "symmetry": "Au", "relative_intensity": 16, "raman_active": false, "kinetic_energy": "O 64%, Te 36%"}, {"frequency_cm-1": 129, "symmetry": "Au", "relative_intensity": 9, "raman_active": false, "kinetic_energy": "Te 50%, O 50%"}, {"frequency_cm-1": 130, "symmetry": "Ag", "relative_intensity": null, "raman_active": true, "kinetic_energy": "Te 75%, O 25%"}, {"frequency_cm-1": 137, "symmetry": "Au", "relative_intensity": 28, "raman_active": false, "kinetic_energy": "Te 64%, O 36%"}, {"frequency_cm-1": 142, "symmetry": "Ag", "relative_intensity": null, "raman_active": true, "kinetic_energy": "Te 65%, O 35%"}, {"frequency_cm-1": 157, "symmetry": "Au", "relative_intensity": 31, "raman_active": false, "kinetic_energy": "Te 61%, O 39%"}, {"frequency_cm-1": 165, "symmetry": "Ag", "relative_intensity": null, "raman_active": true, "kinetic_energy": "Te 82%, O 18%"}, {"frequency_cm-1": 170, "symmetry": "Au", "relative_intensity": 9, "raman_active": false, "kinetic_energy": "O 57%, Te 43%"}, {"frequency_cm-1": 172, "symmetry": "Ag", "relative_intensity": null, "raman_active": true, "kinetic_energy": "O 50%, Te 50%"}, {"frequency_cm-1": 191, "symmetry": "Au", "relative_intensity": 14, "raman_active": false, "kinetic_energy": "O 53%, Te 47%"}, {"frequency_cm-1": 197, "symmetry": "Ag", "relative_intensity": null, "raman_active": true, "kinetic_energy": "O 77%, Te 23%"}, {"frequency_cm-1": 218, "symmetry": "Ag", "relative_intensity": null, "raman_active": true, "kinetic_energy": "O 72%, Te 28%"}, {"frequency_cm-1": 220, "symmetry": "Ag", "relative_intensity": null, "raman_active": true, "kinetic_energy": "Te 50%, O 50%"}, {"frequency_cm-1": 224, "symmetry": "Au", "relative_intensity": 43, "raman_active": false, "kinetic_energy": "O 84%, Te 16%"}, {"frequency_cm-1": 239, "symmetry": "Au", "relative_intensity": 100, "raman_active": false, "kinetic_energy": "O 85%"}, {"frequency_cm-1": 246, "symmetry": "Ag", "relative_intensity": null, "raman_active": true, "kinetic_energy": "Te 65%, O 35%"}, {"frequency_cm-1": 265, "symmetry": "Ag", "relative_intensity": null, "raman_active": true, "kinetic_energy": "Te 74%, O 26%"}, {"frequency_cm-1": 270, "symmetry": "Au", "relative_intensity": 54, "raman_active": false, "kinetic_energy": "O 79%, Te 21%"}, {"frequency_cm-1": 285, "symmetry": "Au", "relative_intensity": 34, "raman_active": false, "kinetic_energy": "O 81%, Te 19%"}, {"frequency_cm-1": 289, "symmetry": "Ag", "relative_intensity": null, "raman_active": true, "kinetic_energy": "O 85%, Te 15%"}, {"frequency_cm-1": 299, "symmetry": "Au", "relative_intensity": 98, "raman_active": false, "kinetic_energy": "O 84%, Te 16%", "motion": "stretches Te–O"}, {"frequency_cm-1": 317, "symmetry": "Ag", "relative_intensity": null, "raman_active": true, "kinetic_energy": "O 93%"}, {"frequency_cm-1": 342, "symmetry": "Ag", "relative_intensity": null, "raman_active": true, "kinetic_energy": "O 91%"}, {"frequency_cm-1": 344, "symmetry": "Au", "relative_intensity": 35, "raman_active": false, "kinetic_energy": "O 74%, Te 26%"}, {"frequency_cm-1": 372, "symmetry": "Ag", "relative_intensity": null, "raman_active": true, "kinetic_energy": "O 81%, Te 19%"}, {"frequency_cm-1": 378, "symmetry": "Ag", "relative_intensity": null, "raman_active": true, "kinetic_energy": "O 94%", "motion": "stretches Te–O"}, {"frequency_cm-1": 383, "symmetry": "Au", "relative_intensity": 53, "raman_active": false, "kinetic_energy": "O 89%", "motion": "stretches Te–O"}, {"frequency_cm-1": 425, "symmetry": "Au", "relative_intensity": 25, "raman_active": false, "kinetic_energy": "O 97%"}, {"frequency_cm-1": 426, "symmetry": "Ag", "relative_intensity": null, "raman_active": true, "kinetic_energy": "O 92%"}, {"frequency_cm-1": 430, "symmetry": "Au", "relative_intensity": 9, "raman_active": false, "kinetic_energy": "O 94%"}, {"frequency_cm-1": 465, "symmetry": "Au", "relative_intensity": 17, "raman_active": false, "kinetic_energy": "O 93%", "motion": "stretches Te–O"}, {"frequency_cm-1": 501, "symmetry": "Ag", "relative_intensity": null, "raman_active": true, "kinetic_energy": "O 94%", "motion": "stretches Te–O"}, {"frequency_cm-1": 513, "symmetry": "Ag", "relative_intensity": null, "raman_active": true, "kinetic_energy": "O 98%", "motion": "stretches Te–O"}, {"frequency_cm-1": 526, "symmetry": "Ag", "relative_intensity": null, "raman_active": true, "kinetic_energy": "O 89%", "motion": "stretches Te–O"}, {"frequency_cm-1": 543, "symmetry": "Au", "relative_intensity": 86, "raman_active": false, "kinetic_energy": "O 89%", "motion": "stretches Te–O"}, {"frequency_cm-1": 562, "symmetry": "Au", "relative_intensity": 79, "raman_active": false, "kinetic_energy": "O 92%", "motion": "stretches Te–O"}, {"frequency_cm-1": 598, "symmetry": "Au", "relative_intensity": 39, "raman_active": false, "kinetic_energy": "O 92%", "motion": "stretches Te–O"}, {"frequency_cm-1": 607, "symmetry": "Ag", "relative_intensity": null, "raman_active": true, "kinetic_energy": "O 94%", "motion": "stretches Te–O"}, {"frequency_cm-1": 633, "symmetry": "Ag", "relative_intensity": null, "raman_active": true, "kinetic_energy": "O 97%", "motion": "stretches Te–O"}, {"frequency_cm-1": 663, "symmetry": "Au", "relative_intensity": 66, "raman_active": false, "kinetic_energy": "O 93%", "motion": "stretches Te–O"}, {"frequency_cm-1": 670, "symmetry": "Ag", "relative_intensity": null, "raman_active": true, "kinetic_energy": "O 96%", "motion": "stretches Te–O"}, {"frequency_cm-1": 680, "symmetry": "Au", "relative_intensity": 30, "raman_active": false, "kinetic_energy": "O 92%", "motion": "stretches Te–O"}, {"frequency_cm-1": 688, "symmetry": "Ag", "relative_intensity": null, "raman_active": true, "kinetic_energy": "O 95%", "motion": "stretches Te–O"}, {"frequency_cm-1": 721, "symmetry": "Ag", "relative_intensity": null, "raman_active": true, "kinetic_energy": "O 94%", "motion": "stretches Te–O"}, {"frequency_cm-1": 733, "symmetry": "Au", "relative_intensity": 15, "raman_active": false, "kinetic_energy": "O 92%", "motion": "stretches Te–O"}]}, "structure": {"cell": {"a": 5.586, "b": 6.968, "c": 7.85, "alpha": 107.04, "beta": 93.3, "gamma": 109.71}, "sites": [["Te", "2i", 0.034, 0.0363, 0.2492], ["Te", "2i", 0.2563, 0.6741, 0.9727], ["Te", "2i", 0.3824, 0.6327, 0.4132], ["O", "2i", 0.0251, 0.3487, 0.8869], ["O", "2i", 0.0905, 0.332, 0.2644], ["O", "2i", 0.2585, 0.0039, 0.0766], ["O", "2i", 0.2809, 0.0891, 0.4495], ["O", "2i", 0.382, 0.5144, 0.629], ["O", "2i", 0.4724, 0.6759, 0.1706]], "relaxed_in": "r²SCAN+rVV10", "starting_structure": "a calculated one from the Materials Project"}, "ground_state": {"method": "r²SCAN+rVV10", "program": "dft", "energy_above_hull_meV_per_atom": 31, "magnetic_order": "none"}, "notes_on_the_results": {"notes": ["The second strongest line, at 299 cm⁻¹, is 98% as strong as the strongest, so a small error could make them change places.", "The Born charges, as means over directions and each element's atoms, are 4.61 for Te and −2.31 for O. A line's dipole needn't follow from the mean Born charges, since their principal values run from 2.36 to 6.82 for Te and from −4.92 to −0.78 for O.", "The remaining notes are on the crystal's structure and ground state.", "The crystal lies 31 meV per atom above another structure of this formula, a measured one (COD 1530871) in space group P4_32_12, whose strongest bonds, judged by their lengths, form a three-dimensional network."]}, "run_times": {"this_property": ["r²SCAN+rVV10 finite-difference Γ-point phonons with their ground state (18 atoms, 48 k-points): 3.9 min on 16 vCPUs (AMD EPYC).", "r²SCAN DFPT permittivity and Born charges with their ground state (18 atoms, 48 k-points, further k-points of its own for the field's response): 27 s on 16 vCPUs (AMD EPYC).", "Together these used 70 vCPU-minutes."]}}